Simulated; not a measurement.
{"formula": "BaHg4F12", "space_group": "Im-3m", "property": "relaxed structure and formation energy", "method": {"name": "r²SCAN", "program": "dft", "known_error": "On oxides and halides in our tests, it missed measured formation enthalpies by 0.07 eV per atom and volumes by 1% on average. Its competing phases and elements may have used any of our builds. Put on one zero, their energies agreed within 0.13 meV per atom in nine of ten, but about one magnetic run in fifty ended in another state."}, "notes": ["A learned potential took the relaxation's first steps, and DFT finished it. No distortion of lower symmetry was looked for, except any that an order of spins or orbitals brings, so the crystal may be unstable against one.", "The values with spin–orbit coupling rest on a further run, with no atom moved. All the others leave it out.", "The hull is built from a list of measured and predicted phases of these elements, in the same method. Most of those were relaxed by a learned potential and then loosely by DFT, which in a few left the potential's cell as it was.", "The states at the Fermi level are averaged over about 0.1 eV.", "The formation energy is relative to bcc Ba, solid Hg and F₂ molecules."], "caution": "Some of these results are doubtful; see the notes after them.", "values": {"formation_energy_eV_per_atom": -1.879, "energy_above_hull_meV_per_atom": 36, "cohesive_energy_eV_per_atom": 2.73, "band_gap_eV": 0.0, "states_at_fermi_level_per_eV_per_atom": 0.29, "unenhanced_sommerfeld_coefficient_mJ_per_K2_per_mol_of_atoms": 0.68, "density_g_per_cm3": 5.74, "volume_Å3_per_atom": 19.86, "magnetic_order": "none", "list_of_orders": [{"order": "parallel spins", "energy_meV_per_magnetic_atom": -4.2}, {"order": "no moments", "energy_meV_per_magnetic_atom": 0}], "formation_energy_with_spin_orbit_eV_per_atom": -1.879, "band_gap_with_spin_orbit_eV": 0.0, "states_at_fermi_level_with_spin_orbit_per_eV_per_atom": 0.29, "dimensions_of_bonding": 3, "is_polar": false, "nearest_neighbours_Å": {"Hg–F": 2.21, "Ba–F": 2.84}, "neighbours": {"Ba": "12 F at 2.84 Å [BaF₁₂ cuboctahedron]", "Hg": "6 F at 2.21 Å [HgF₆ octahedron, angles 80 to 100°]", "F": "2 Hg at 2.21 Å (166° apart) and 1 Ba at 2.84 Å"}, "shortest_distances_of_other_pairs_Å": {"Ba–Hg": 3.8}, "lowest_mixture_of_other_formulas": [{"formula": "HgF2", "space_group": "Fm-3m", "share_of_atoms": 0.441, "formation_energy_eV_per_atom": -1.614, "structure_is_from": "the Materials Project"}, {"formula": "BaHgF5", "space_group": "P2_12_12_1", "share_of_atoms": 0.412, "formation_energy_eV_per_atom": -2.54, "structure_is_by_analogy": true}, {"formula": "HgF4", "space_group": "P2_1/c", "share_of_atoms": 0.147, "formation_energy_eV_per_atom": -1.067, "structure_is_from": "our own calculations"}], "energy_above_that_mixture_meV_per_atom": 36}, "structure": {"cell": {"a": 8.773}, "sites": [["Ba", "2a", 0, 0, 0], ["Hg", "8c", 0.25, 0.25, 0.25], ["F", "24h", 0, 0.2286, 0.2286]], "relaxed_in": "r²SCAN", "before_relaxation": {"source": "a calculated one from the Alexandria database", "space_group": "Im-3", "cell": {"a": 8.895}, "sites": [["Ba", "2a", 0, 0, 0], ["Hg", "8c", 0.25, 0.25, 0.25], ["F", "24g", 0, 0.2158, 0.2404]]}}, "notes_on_the_results": {"notes": ["The crystal's relaxation began in space group Im-3 with 17 atoms in the primitive cell, and ended within 0.03 Å of the higher symmetry of space group Im-3m.", "Through its 12 F, Ba shares faces with 8 Hg. Through its 6 F, Hg shares faces with 2 Ba, and corners with 6 Hg (Hg–F–Hg 166°).", "Another structure of this formula, one from Alexandria in space group Im-3, lies 1 meV per atom above the crystal, which counts as a tie, and has nearly the same volume.", "This is the lowest state found from six collinear starts. The list's distances and energies, per Hg, are from rougher runs with fewer k-points, on the structure relaxed from parallel spins. With the two compared states relaxed and with the full k-points, the lowest of them loses its moments.", "Its Fermi level lies about 0.4 eV below a gap of about 1.8 eV, with 2 holes between them for every 17 atoms.", "By the formula's charges, there are holes on its Hg or its anions, which r²SCAN may spread too far. So the real crystal may have moments or a gap, as most other salts with such holes do in our calculations."]}, "run_times": {"relaxation_and_ground_state": ["The learned potential PET-MAD, first guess at the structure, which DFT may not use (17 atoms): 11 s on 4 vCPUs (Intel Xeon).", "r²SCAN single point, 5 runs (17 atoms): from 7 s (4×4×4 k-mesh, light settings) to 18 s (4×4×4 k-mesh, spin-polarised, light settings) on 4 vCPUs (Intel Xeon), summing to 66 s.", "r²SCAN single point, 3 runs (spin-polarised, light settings): from 15 s to 35 s (both of those: 34 atoms, 32 k-points) on 16 vCPUs (Intel Xeon), summing to 74 s.", "r²SCAN relaxation, 6 runs (17 atoms): from 8 s (5×5×5 k-mesh, 2 steps) to 28 s (5×5×5 k-mesh, spin-polarised, 7 steps) on 16 vCPUs (Intel Xeon), summing to 1.9 min.", "r²SCAN single point with band energies (17 atoms, 6×6×6 k-mesh, bands at 59 k-points): 10 s on 16 vCPUs (AMD EPYC).", "r²SCAN single point with density of states (17 atoms, 4×4×4 k-mesh, 8×8×8 k-mesh for the density of states): 7 s on 16 vCPUs (Intel Xeon).", "r²SCAN+SOC single point with density of states (17 atoms, 4×4×4 k-mesh, 8×8×8 k-mesh for the density of states): 15 s on 16 vCPUs (AMD EPYC).", "Together these used 64 vCPU-minutes."]}}